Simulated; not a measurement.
{"formula": "BaCa(O2)2", "space_group": "P-1", "property": "Raman spectrum", "method": {"name": "harmonic modes at Γ, from force constants, Born charges and Raman tensors by perturbation theory in r²SCAN, with Placzek's formula for a powder's areas at 532 nm and 300 K, off resonance", "program": "The DFT code, with our own scripts for the modes, their symmetries and their areas", "known_error": "In our tests on 40 insulators, half of 110 measured Raman lines were met within 1.4%, and nine in ten within 7%; the line of largest area was the one that is measured strongest in 8 of 10 crystals (whose spectra we took from memory), and no efficiency was set against a measured one."}, "notes": ["Strongest means of largest area. Widths aren't calculated, and a narrow line may stand taller.", "Only a few kinds of bond are examined in naming a mode's motion, so it may also stretch others.", "Wavevectors q are in the reciprocal axes of the conventional cell.", "The remaining notes are on the crystal's structure and ground state.", "The gap in r²SCAN is typically 20 to 30% too narrow, by our tests."], "caution": "Some of these results are doubtful; see the notes after them.", "structure": {"cell": {"a": 3.963, "b": 4.114, "c": 5.643, "alpha": 88.51, "beta": 87.45, "gamma": 80.05}, "sites": [["Ba", "1a", 0, 0, 0], ["Ca", "1h", 0.5, 0.5, 0.5], ["O", "2i", 0.0641, 0.1594, 0.4968], ["O", "2i", 0.4251, 0.4318, 0.8997]], "relaxed_in": "r²SCAN", "starting_structure": "a calculated one from the Open Quantum Materials Database"}, "values": {"lines_allowed_by_symmetry": 6, "strongest_line_cm-1": 930, "strongest_line_percent_of_area": 47, "strongest_line_efficiency_1e-9_per_cm_per_sr": 260, "total_efficiency_1e-9_per_cm_per_sr": 550, "lines": [{"frequency_cm-1": 184, "symmetry": "Ag", "area_percent_of_strongest": 4, "kinetic_energy_and_motion": "O 100%; turns O₂ groups"}, {"frequency_cm-1": 254, "symmetry": "Ag", "area_percent_of_strongest": 17, "kinetic_energy_and_motion": "O 100%; turns O₂ groups"}, {"frequency_cm-1": 276, "symmetry": "Ag", "area_percent_of_strongest": 32, "kinetic_energy_and_motion": "O 100%; turns O₂ groups"}, {"frequency_cm-1": 322, "symmetry": "Ag", "area_percent_of_strongest": 3, "kinetic_energy_and_motion": "O 100%; turns O₂ groups"}, {"frequency_cm-1": 898, "symmetry": "Ag", "area_percent_of_strongest": 57, "kinetic_energy_and_motion": "O 100%; stretches O–O"}, {"frequency_cm-1": 930, "symmetry": "Ag", "area_percent_of_strongest": 100, "kinetic_energy_and_motion": "O 100%; stretches O–O"}], "optical_modes_by_where_symmetry_allows_them": {"Raman": "6Ag", "infrared": "9Au"}, "mean_electronic_permittivity": 3.33}, "ground_state": {"method": "r²SCAN", "program": "dft", "energy_above_hull_meV_per_atom": 72, "magnetic_order": "none"}, "notes_on_the_results": {"notes": ["In the vibration at 930 cm⁻¹, with the largest move of an atom taken as 0.1 Å, the first-order changes of length include +0.03 to +0.20 Å for O–O (1.47 to 1.49 Å long), −0.07 to 0.00 Å for Ca–O (2.28 to 2.42 Å long, and changing most at 2.28) and −0.04 to +0.03 Å for Ba–O (2.69 to 2.93 Å long, and changing most at 2.69).", "For the three strongest lines, the sites with at least 15% of the kinetic energy are: O2 (98%) in the Ag line at 930 cm⁻¹; O1 (98%) in the Ag line at 898 cm⁻¹; O2 (71%) and O1 (29%) in the Ag line at 276 cm⁻¹. An element's sites are numbered in the structure's order.", "Its harmonic spectrum, by frozen waves, has a mode of 114i cm⁻¹ at q = (1/2, 0, 1/2), so the crystal may distort at 0 K, and all of this is for the undistorted structure."]}, "run_times": {"this_property": ["r²SCAN DFPT Γ-point phonons, permittivity and Born charges with their ground state (6 atoms, 100 k-points, further k-points of its own for the field's response): 18 s on 16 vCPUs (AMD EPYC).", "r²SCAN DFPT Raman tensors and χ⁽²⁾ with their ground state (6 atoms, 48 k-points, 245-point k-mesh for the density and further k-points of its own for the field's response): 35 s on 16 vCPUs (Intel Xeon).", "Together these used 14 vCPU-minutes."]}}